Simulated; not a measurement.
{"formula": "Sr4SnP", "space_group": "P4/mmm", "property": "Bader charges", "method": {"name": "r²SCAN, with Bader's analysis of the density", "program": "our DFT code", "known_error": "In our tests on over 100 crystals, our DFT code's and VASP's mean charges of an element differed by 0.01 e in the median, and by about 0.3 e at most, in perchlorates, where our DFT code's match a calculation with all the electrons."}, "notes": ["A Bader charge is not an oxidation state: in a salt it's usually smaller, and in an alloy it also counts how the atoms share the space.", "Our own script averages the atoms' charges, and gives any maximum of the density on a bond between two like atoms of a non-metal or metalloid to those atoms.", "Electrons between the atoms, as in an electride, count as an atom's unless the density has a maximum there.", "The values leave out spin–orbit coupling."], "caution": "The crystal's structure or ground state is in some doubt; see the notes after the results.", "structure": {"cell": {"a": 5.395, "c": 7.649}, "sites": [["Sr", "4i", 0, 0.5, 0.2643], ["Sn", "1a", 0, 0, 0], ["P", "1d", 0.5, 0.5, 0.5]], "relaxed_in": "r²SCAN", "starting_structure": "a calculated one from the Alexandria database"}, "values": {"mean_charges_e": {"Sr": 1.28, "Sn": -2.77, "P": -2.35}, "mean_basin_volumes_Å3": {"Sr": 24.5, "Sn": 72.5, "P": 52.0}}, "ground_state": {"method": "r²SCAN", "program": "our DFT code", "energy_above_hull_meV_per_atom": 59, "magnetic_order": "ferromagnetic", "kind_of_order_is_decided_in_this_method": false}, "notes_on_the_results": {"notes": ["The remaining notes are on the crystal's structure and ground state.", "The magnetic order is undecided, since the lowest states are too close to rank with confidence. DFT often gives a metal weak moments that the real one lacks, so this one's may not be real."]}, "run_times": {"this_property": ["Our DFT code, r²SCAN single point with Bader charges, 2 runs (6 atoms, 392 k-points, spin-polarised): 52 s to 1.9 min each on 4 vCPUs (AMD EPYC)."]}}